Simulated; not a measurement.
{"formula": "Zr3NbN4", "space_group": "R-3m", "property": "plasma frequency and Fermi velocity", "method": {"name": "r²SCAN", "program": "The DFT code and BoltzTraP2 26.3.1", "known_error": "In our tests on 28 metals, its plasma frequencies missed the measured ones by 13% in the median and were mostly too high, most of all in the magnets Fe and FeSn, at 1.7 and 2.6 times the measured."}, "notes": ["BoltzTraP2 interpolated the bands from 1456 irreducible k-points. The sums over the Fermi surface are at 300 K, without spin–orbit coupling. The plasma frequency is Drude's, unscreened. All electrons are taken to have one mean free path λ, which isn't calculated. Correlations that make electrons heavier are left out."], "structure": {"cell": {"a": 3.219, "c": 31.3}, "sites": [["Zr", "3a", 0, 0, 0], ["Zr", "6c", 0, 0, 0.248], ["Nb", "3b", 0, 0, 0.5], ["N", "6c", 0, 0, 0.1266], ["N", "6c", 0, 0, 0.3763]], "relaxed_in": "r²SCAN", "starting_structure": "a calculated one from the Alexandria database"}, "values": {"plasma_frequency_eV": 7.27, "rms_fermi_velocity_1e5_m_per_s": 8.19, "resistivity_times_mean_free_path_1e-16_ohm_m2": 8.05, "lowest_plasma_frequency_eV": 6.48, "highest_plasma_frequency_eV": 7.63, "resistivity_times_mean_free_path_along_best_axis_1e-16_ohm_m2": 7.24, "resistivity_times_mean_free_path_along_worst_axis_1e-16_ohm_m2": 10.4}, "ground_state": {"method": "r²SCAN", "program": "dft", "energy_above_hull_meV_per_atom": 67, "magnetic_order": "none"}, "notes_on_the_results": {"notes": ["The plasma frequency is 7.63 eV in the ab plane and 6.48 along c, with a root mean square of 7.27. On their own k-mesh, these sums have 0.35 states per eV and atom at the Fermi level.", "The resistivity times λ is 7.24 × 10⁻¹⁶ Ω m² in the ab plane and 10.4 along c, with a harmonic mean of 8.05."]}, "run_times": {"this_property": ["r²SCAN single point with band energies, 2 runs (8 atoms, 432 k-points): 11 s (bands at 198 k-points) and 13 s (bands at 88 k-points) on 4 vCPUs (AMD EPYC).", "r²SCAN single point with band energies, 5 runs (8 atoms, 432 k-points): from 7 s (bands at 320 k-points) to 11 s (bands at 1,456 k-points) on 16 vCPUs (AMD EPYC), summing to 44 s.", "BoltzTraP2, band interpolation and Boltzmann transport, 4 runs (8 atoms, 6 bands): from 15 s (88 irreducible k-points) to 24 s (1,456 irreducible k-points) on 4 vCPUs (Intel Xeon), summing to 69 s.", "Together these used 18 vCPU-minutes."]}}